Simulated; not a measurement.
{"formula": "NaPdH2", "space_group": "P4/mmm", "property": "optical response and colour of a metal", "method": {"name": "r²SCAN", "program": "dft", "known_error": "In our tests on 21 metals, its reflectance near 633 nm missed the measured one by 4 percentage points in the median, but by 19 to 28 in copper, TiN and AuAl₂, and in an earlier test by 38 in VN."}, "notes": ["The spectrum is that of independent particles, without local fields or spin–orbit coupling. The free electrons' damping isn't calculated, but taken as 0.1 eV. The transitions between bands are smeared by 0.1 eV, and their lifetimes, which would smooth peaks and dips, are left out.", "A reflectance is a flat surface's at normal incidence, and the colour is that of its mirror reflection in daylight. They and ε are means over polarisations. The film is free-standing and has that mean ε, and the sunlight is AM1.5G. The sphere is far smaller than the wavelength, and a value for a range is a mean over photon energy. The dip is the lowest clear local minimum from 390 to 750 nm, and its place is only rough.", "The lowest plasmon is taken as the first energy at which ε₁ rises through zero with an ε₂ under 2, or under 5 if that zero is sharp. The strongest peak of energy loss can lie far higher."], "values": {"unscreened_plasma_energy_of_free_electrons_eV": 5.91, "least_unscreened_plasma_energy_over_polarisations_eV": 3.76, "polarisation_of_plasmon_and_onset": "across c", "lowest_plasmon_eV": 5.12, "interband_onset_eV": 1.42, "reflectance_percent": {"450 nm": 37, "550 nm": 61, "633 nm": 50, "650 nm": 50}, "permittivity_at_633_nm": {"ε1": -2.1, "ε2": 7.8}, "dip_in_reflectance": {"wavelength_nm": 660, "reflectance_percent": 50}, "interband_ε2": {"0.5 eV": 0.0, "0.75 eV": 0.01, "1 eV": 1.7, "1.25 eV": 3.2, "1.5 eV": 3.5, "2 eV": 7.6, "3 eV": 2.9, "5 eV": 1.9}, "plasmonic_quality_−ε1/ε2_at_633_nm": 0.27, "colour_CIELAB": {"L*": 81, "a*": -16, "b*": 19, "C*": 25}, "sunlight_absorbed_by_an_opaque_piece_percent": 37, "daylight_through_a_10_nm_film_percent": 52, "width_of_hyperbolic_range_eV": 0.0, "absorption_of_a_small_sphere_in_water_um2_per_um3": {"400 to 700 nm": 48, "700 to 1350 nm": 8.6}, "mean_interband_ε2_from_800_to_2500_nm": 1.7}, "structure": {"cell": {"a": 3.549, "c": 3.427}, "sites": [["Na", "1a", 0, 0, 0], ["Pd", "1d", 0.5, 0.5, 0.5], ["H", "2e", 0, 0.5, 0.5]], "relaxed_in": "r²SCAN", "starting_structure": "a calculated one, made by putting other elements into a structure from the Materials Project or the Crystallography Open Database and relaxing it with the learned potential PET-OMat"}, "ground_state": {"method": "r²SCAN", "program": "dft", "energy_above_hull_meV_per_atom": 0, "magnetic_order": "none"}, "notes_on_the_results": {"notes": ["The free electrons' plasma energy is 5.91 eV (6.7 across c and 3.8 along c). The plasmon is given for light polarised across c, where the crystal conducts best. That polarisation's ε₁ first rises through zero at 2.94 eV, but with an ε₂ of 2.1 that is too damped to count as a plasmon. With such a loss a zero counts only if its width is under a fifth of its energy, and this one's width is 0.67 eV. The lowest zero that is sharp, or has little loss, is the plasmon at 5.12 eV. By axis, the lowest plasmons are: 5.12 eV (a zero at 2.94 eV is too damped) across c and 5.38 eV (a zero at 0.95 eV is too damped) along c.", "Up to 8 eV, the mean ε₂ of the transitions between bands has local peaks of 8.0 at 2.1 eV, 6.8 at 3.7 eV and 2.1 at 6.4 eV. For light polarised across c, the ε₂ of the transitions between bands first reaches 1 at 1.42 eV. A clear window, in which it stays under 1 just above the plasmon, is looked for only where the plasmon lies under 5 eV.", "At 633 nm, by axis, ε is −4.9 + 6.4i across c and 3.4 + 11i along c. Depending on the polarisation, it reflects 56% across c and 38% along c, a contrast of 18 points.", "Between 0.5 and 5 eV, a small sphere of it in water absorbs with its most prominent peak at 2.52 eV, where its cross-section for each volume is 97 μm² per μm³ and ε is −3.2 + 2.1i for the polarisation that absorbs most. The sphere's plasmon needs ε₁ near −3.5 and a small ε₂.", "From 0.95 eV to 2.14 eV, ε₁ is negative for one polarisation and positive for another, and that is the widest of several such stretches. But to count as hyperbolic it has to be larger in size than ε₂ in both, and no such range is 0.05 eV wide. Within that stretch it comes nearest at 1.80 eV, where ε is −5.3 + 4.6i across c and 3.8 + 8.6i along c."]}, "run_times": {"this_property": ["r²SCAN single point with independent-particle optics (4 atoms, 1,296 k-points, 648-point k-mesh for the optics, 36 bands, k·p interpolation between the k-points): 12 s on 4 vCPUs (AMD EPYC)."]}}